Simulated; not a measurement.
{"formula": "SrPd2In4", "space_group": "Pnma", "property": "relaxed structure and formation energy", "method": {"name": "r²SCAN", "program": "dft", "known_error": "On alloys and other crystals with few anions or none in our tests, it missed measured formation enthalpies by 0.05 eV per atom and volumes by 1.5% on average. Its competing phases and elements may have used any of our builds. Put on one zero, their energies agreed within 0.13 meV per atom in nine of ten, but about one magnetic run in fifty ended in another state."}, "notes": ["A learned potential took the relaxation's first steps, and DFT finished it. No distortion of lower symmetry was looked for, except any that an order of spins or orbitals brings, so the crystal may be unstable against one.", "The hull is built from a list of measured and predicted phases of these elements, in the same method. Most of those were relaxed by a learned potential and then loosely by DFT, which in a few left the potential's cell as it was.", "In our tests the cohesive energies of 22 transition metals missed by 0.4 eV per atom on average, and a compound carries its elements' errors in proportion.", "The states at the Fermi level are averaged over about 0.1 eV.", "A label such as Pd1 counts that element's sites, in the structure's order.", "The formation energy is relative to fcc Sr (ferromagnetic in r²SCAN, unlike the real metal; the moments lower that metal by about 8 meV per Sr atom), fcc Pd (ferromagnetic in r²SCAN, unlike the real metal; the moments lower that metal by about 10 meV per Pd atom) and tetragonal In.", "Our list of phases has no other structure of this formula, so none was compared."], "structure": {"cell": {"a": 18.586, "b": 4.647, "c": 7.296}, "sites": [["Sr", "4c", 0.1399, 0.25, 0.0266], ["Pd", "4c", 0.2172, 0.25, 0.5385], ["Pd", "4c", 0.4625, 0.25, 0.7522], ["In", "4c", 0.0706, 0.25, 0.4911], ["In", "4c", 0.3067, 0.25, 0.2363], ["In", "4c", 0.3144, 0.25, 0.8317], ["In", "4c", 0.4655, 0.25, 0.3447]], "relaxed_in": "r²SCAN", "before_relaxation": {"source": "a calculated one from the Alexandria database", "space_group": "Pnma", "cell": {"a": 18.809, "b": 4.672, "c": 7.357}, "sites": [["Sr", "4c", 0.1396, 0.25, 0.0268], ["Pd", "4c", 0.2187, 0.25, 0.5373], ["Pd", "4c", 0.4615, 0.25, 0.7528], ["In", "4c", 0.0721, 0.25, 0.4964], ["In", "4c", 0.3076, 0.25, 0.2356], ["In", "4c", 0.3146, 0.25, 0.8292], ["In", "4c", 0.4655, 0.25, 0.3436]]}}, "values": {"formation_energy_eV_per_atom": -0.591, "energy_above_hull_meV_per_atom": 28, "cohesive_energy_eV_per_atom": 3.39, "band_gap_eV": 0.0, "states_at_fermi_level_per_eV_per_atom": 0.39, "unenhanced_sommerfeld_coefficient_mJ_per_K2_per_mol_of_atoms": 0.91, "density_g_per_cm3": 8.01, "volume_Å3_per_atom": 22.51, "magnetic_order": "none", "dimensions_of_bonding": 3, "is_polar": false, "nearest_neighbours_Å": {"Pd–In": 2.75, "Sr–In": 3.3}, "neighbours": {"Sr": "10 In at 3.30 to 3.63 Å and 4 Pd (2 at 3.43 and 2 at 3.53 Å)", "Pd1": "7 In at 2.75 to 2.83 Å and 2 Sr at 3.53 Å", "Pd2": "7 In at 2.75 to 2.97 Å and 2 Sr at 3.43 Å", "In1": "4 Pd (2 at 2.75 and 2 at 2.97 Å), 7 In at 3.13 to 3.54 Å and 1 Sr at 3.63 Å", "In2": "3 Pd (1 at 2.76 and 2 at 2.77 Å), 4 In (1 at 2.96, 1 at 3.05 and 2 at 3.31 Å) and 3 Sr (2 at 3.30 and 1 at 3.46 Å)", "In3": "4 Pd (1 at 2.80, 1 at 2.81 and 2 at 2.83 Å), 5 In (1 at 2.96, 2 at 3.31 and 2 at 3.36 Å) and 3 Sr (2 at 3.33 and 1 at 3.54 Å)", "In4": "3 Pd (2 at 2.77 and 1 at 2.97 Å), 6 In at 3.05 to 3.54 Å and 3 Sr (2 at 3.32 and 1 at 3.38 Å)"}, "lowest_mixture_of_other_formulas": [{"formula": "Pd2In3", "space_group": "P-3m1", "share_of_atoms": 0.476, "formation_energy_eV_per_atom": -0.556, "structure_is_from": "the Materials Project"}, {"formula": "SrPdIn2", "space_group": "Cmcm", "share_of_atoms": 0.381, "formation_energy_eV_per_atom": -0.697, "structure_is_from": "the Materials Project"}, {"formula": "SrIn2", "space_group": "P6_3/mmc", "share_of_atoms": 0.143, "formation_energy_eV_per_atom": -0.621, "structure_is_from": "the Materials Project"}], "energy_above_that_mixture_meV_per_atom": 28}, "notes_on_the_results": {"notes": ["No lower state came from starting with parallel or opposed spins."]}, "run_times": {"relaxation_and_ground_state": ["The learned potential PET-MAD, first guess at the structure, which DFT may not use (28 atoms): 11 s on 4 vCPUs (AMD EPYC).", "r²SCAN single point, 2 runs (28 atoms): 58 s (48 k-points, light settings) and 74 s (18 k-points, spin-polarised) on 4 vCPUs (Intel Xeon).", "r²SCAN single point, 9 runs: from 23 s (28 atoms, 48 k-points, spin-polarised, light settings) to 71 s (56 atoms, 24 k-points, spin-polarised, light settings) on 16 vCPUs (Intel Xeon), summing to 7.7 min.", "r²SCAN relaxation (28 atoms, 80 k-points, 5 steps): 42 s on 16 vCPUs (Intel Xeon).", "r²SCAN single point with band energies (28 atoms, 84 k-points, bands at 102 k-points): 95 s on 16 vCPUs (Intel Xeon).", "Together these used 2.8 vCPU-hours."]}}